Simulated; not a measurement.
{"formula": "HoIr2", "space_group": "Fd-3m", "property": "relaxed structure and ground state", "method": {"name": "B3LYP", "program": "our DFT code", "in_general": "The crystal is relaxed with density functional theory in our DFT code, a plane-wave PAW code, using B3LYP, a hybrid functional that was fitted to molecules, with a fifth of exact exchange, with spin. DFT starts from a learned potential's guess (PET-MAD or PET-OMat) where that lies near the starting structure, and from the starting structure too where the guess goes far. A few collinear magnetic orders are tried wherever a moment survives, and the relaxation keeps the starting symmetry unless such an order lowers it. All this is at 0 K, for perfectly ordered crystals, without zero-point energy, spin–orbit coupling, a Hubbard U or long-range dispersion forces. Here r²SCAN relaxes each crystal first and searches its magnetic orders. B3LYP then relaxes it again on a coarser k-mesh, and its energy is corrected to the usual mesh by the change that r²SCAN shows between the two. In HSE06, where we tested it, that leaves an error of about 2 meV per atom in an insulator, and up to 20 in a metal. Where both functionals give a crystal no moments and a gap of over 0.15 eV, and r²SCAN shows that the coarser mesh displaces its structure, that is corrected in the same way.", "caveats": ["Holding 4f in the core can leave false steps in formation energy against La and Lu, which keep it in the valence. We haven't measured them in B3LYP. A frozen 4f shell overstates the lanthanides' contraction. In our r²SCAN tests against measured cells, insulators' volumes were typically 2% too large with Pr or Nd and 1 to 2% too small with Dy to Tm, against 0.5% too large with Y, La or Lu.", "Our PAW files hold the 4f electrons of Ho in the core, as those of a trivalent ion, so its 4f moments and levels are left out unless a method treats that shell by name."]}, "notes": ["Ho is calculated as trivalent, with its 4f electrons held in the core, so their moment and levels are left out. Its PAW file is pslibrary's, regenerated by Quantum ESPRESSO 7.5's atomic code with an added f projector that was set by agreement with VASP.", "Holding 4f in the core can leave false steps in formation energy against La and Lu, which keep it in the valence. We haven't measured them in B3LYP. A frozen 4f shell overstates the lanthanides' contraction. In our r²SCAN tests against measured cells, insulators' volumes were typically 2% too large with Pr or Nd and 1 to 2% too small with Dy to Tm, against 0.5% too large with Y, La or Lu.", "B3LYP began from r²SCAN's result, and ran on a coarser k-mesh. Its energy is corrected to the usual mesh by the change that r²SCAN shows between the two, which in a metal leaves it uncertain by 5 to 20 meV per atom."], "structure": {"origin_choice": 2, "cell": {"a": 7.594}, "sites": [["Ho", "8a", 0.125, 0.125, 0.125], ["Ir", "16d", 0.5, 0.5, 0.5]], "relaxed_in": "B3LYP", "starting_structure": "a measured one from the Crystallography Open Database", "before_relaxation": {"space_group": "Fd-3m", "origin_choice": 2, "cell": {"a": 7.503}, "sites": [["Ho", "8a", 0.125, 0.125, 0.125], ["Ir", "16d", 0.5, 0.5, 0.5]]}}, "values": {"volume_Å3_per_atom": 18.25, "density_g_per_cm3": 16.66, "formation_energy_eV_per_atom": -1.009, "band_gap_eV": 0.0, "magnetic_order_without_4f_moments": "none"}, "measured": ["Measured at an unlisted temperature: a = 7.503 Å (Felcher and Koehler, Physical Review 131, 1518, 1963; COD 1523599). The relaxed volume is 3.7% larger."], "notes_on_the_results": {"notes": ["Relaxed HoIr₂: space group Fd-3m, 6 atoms in the primitive cell, 18.25 Å³ per atom, 16.66 g/cm³", "Neighbours: Ho has 12 Ir at 3.15 Å and 4 Ho at 3.29 Å. Ir has 6 Ir at 2.68 Å and 6 Ho at 3.15 Å [icosahedron].", "Formation energy: −1.009 eV per atom, from hcp Ho (space group P6_3/mmc, with weak antiferromagnetic 5d moments in B3LYP) and fcc Ir (space group Fm-3m).", "Magnetism: no moments. Ho's 4f moment is left out, since its 4f electrons are held in the core. No lower state with moments came from a search in r²SCAN, or from a start with high spins in B3LYP.", "r²SCAN had relaxed the crystal to 17.63 Å³ per atom.", "Band gap (B3LYP): none, so it is a metal."]}, "run_times": {"this_calculation": ["Our DFT code, r²SCAN single point, 7 runs (6 atoms): from 7 s (7×7×7 k-mesh, light settings) to 11 s (1,024 k-points) on 4 vCPUs (Intel Xeon), summing to 63 s.", "Our DFT code, r²SCAN relaxation (6 atoms, 7×7×7 k-mesh, 5 steps): 13 s on 4 vCPUs (Intel Xeon).", "Our DFT code, B3LYP single point, 3 runs (6 atoms, 5×5×5 k-mesh): from 16 s to 66 s (spin-polarised) on 16 vCPUs (AMD EPYC), summing to 2.2 min.", "Our DFT code, B3LYP relaxation (6 atoms, 5×5×5 k-mesh, 5 steps): 67 s on 16 vCPUs (AMD EPYC).", "Together these used 59 vCPU-minutes."]}}